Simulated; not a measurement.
{"formula": "CaRuGa5", "space_group": "P4/mmm", "property": "Bader charges", "method": {"name": "r²SCAN, with Bader's analysis of the density", "program": "our DFT code", "known_error": "In our tests on over 100 crystals, our DFT code's and VASP's mean charges of an element differed by 0.01 e in the median, and by about 0.3 e at most, in perchlorates, where our DFT code's match a calculation with all the electrons."}, "notes": ["Sites are numbered by element in the order of the structure's list, and are given only where an element's atoms differ by 0.05 e or more.", "A Bader charge is not an oxidation state: in a salt it's usually smaller, and in an alloy it also counts how the atoms share the space.", "Our own script averages the atoms' charges, and gives any maximum of the density on a bond between two like atoms of a non-metal or metalloid to those atoms.", "Electrons between the atoms, as in an electride, count as an atom's unless the density has a maximum there."], "structure": {"cell": {"a": 4.329, "c": 6.8}, "sites": [["Ca", "1a", 0, 0, 0], ["Ru", "1b", 0, 0, 0.5], ["Ga", "1c", 0.5, 0.5, 0], ["Ga", "4i", 0, 0.5, 0.3049]], "relaxed_in": "r²SCAN", "starting_structure": "a calculated one from the Alexandria database"}, "values": {"mean_charges_e": {"Ca": 1.26, "Ru": -0.96, "Ga": -0.06}, "charges_of_unlike_sites_e": {"Ga1": -0.55, "Ga2": 0.06}, "mean_basin_volumes_Å3": {"Ca": 12.5, "Ru": 20.1, "Ga": 19.0}}, "ground_state": {"method": "r²SCAN", "program": "our DFT code", "energy_above_hull_meV_per_atom": 124, "magnetic_order": "none"}, "run_times": {"this_property": ["Our DFT code, r²SCAN single point with Bader charges (7 atoms, 640 k-points): 25 s on 4 vCPUs (Intel Xeon)."]}}